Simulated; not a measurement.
{"fragment": "SiClF", "formula": "SiClF", "face": "CsCl-type RuSi(110)", "about": "Part of a network of reactions for the thermal atomic layer deposition of RuSi on itself. The slab was cut from the crystal at rev-vdW-DF2's lattice (a = 2.931 Å), and is 6.3 Å thick, with its lowest 50% of atoms held and Ru and Si outermost. In rev-vdW-DF2 it had the lowest surface energy of 8 endings of 5 low-index faces that aren't polar, each in its smallest cell, at chemical potentials midway between those of the film's equilibria with its two neighbouring solids. In rev-vdW-DF2's tests of this slab with Cl, CO and an adatom, a finer k-mesh than the energies' moved an energy of adsorption by up to 0.03 eV (1.5%), a wider cell (where the site was the same) by 0.02 eV (1.1%), and more held layers by 0.04 eV (2.2%), where the percentages are of those energies' mean size. The film is taken to be this form of the crystal, though it may grow in another, or be amorphous.", "method": "Plane-wave PAW DFT. rev-vdW-DF2 made the structures and vibrations, from starts that learned potentials proposed, and r²SCAN+rVV10, optB88-vdW and RPBE are single points on those structures. optB88-vdW is close kin to rev-vdW-DF2, so their agreement shows little, and RPBE has no dispersion, so it binds large fragments too weakly. A star marks what is adsorbed. Each fragment is alone in its cell on a clean face, where a film that grows is crowded and rough. Energies are electronic, with no zero-point energy unless they say so. The slab is Ru32Si32, with its lowest 32 atoms held, in a cell of 0.97 nm² by 22.5 Å, with a dipole correction. Its k-mesh is 2×2 shifted for structures and 3×3 for energies, which are extrapolated from a Gaussian smearing of 0.2 eV. Each energy had a search for lower electronic states. rev-vdW-DF2's also tested for a magnet, and the other methods have spin only where it found one. Free molecules and solids were relaxed in rev-vdW-DF2 too, in cells and meshes of their own, and each method has one cutoff for them and the slab. Atoms count as bonded within 1.22 times the sum of their covalent radii plus 0.1 Å, and hollows of different stacking aren't told apart. Wavenumbers are with the slab held still, so by the reduced mass the stretch of a bond to one of its atoms is too low, by up to about half where that atom is much the lighter.", "search": "The learned potential PET-MAD relaxed 112 starts, which were made by docking it at random sites. It then tried 64 changes to the lowest. Another learned potential relaxed 144 more starts. DFT relaxed 4 of the proposed structures.", "known_errors": ["Against 9 binding energies of H, O and small molecules on Ru, Rh and Ir, derived from measurements, the mean absolute error was 0.33 eV (29% of the mean size) in rev-vdW-DF2, 0.49 (43%) in r²SCAN+rVV10, 0.33 (29%) in optB88-vdW and 0.29 (25%) in RPBE. In rev-vdW-DF2, all of them were too strong. RPBE's error is mostly that of NH₃ and two alkanes, which it binds too weakly or not at all. In rev-vdW-DF2, 7 differences between them of over 0.2 eV (0.61 on average) were 25% off, and 100% had the right sign. So rev-vdW-DF2 missed our pass mark (0.2 eV and 25%, with differences under 50% off and 85% right in sign). Trends between faces are barely tested. No measured case had a halogen, a precursor or a large ligand, or was on Mo or a compound.", "A random 75 early fragments were searched again, about three times as hard and from another seed. In rev-vdW-DF2 that found a state over 0.1 eV lower (3% of a mean formation energy) in 6 of them, by at most 0.8 eV. The larger ones among them had had about 50 to 65 starts on PET-MAD, where later ones have 112."], "first_starts_that_became_something_else_on_PET-MAD": {"Cl* + F* + Si*": 1}, "formation_energy_eV": {"reaction": "HF(g) + SiH4(g) + HCl(g) → SiClF* + 3 H2(g)", "rev-vdW-DF2": -3.07, "r²SCAN+rVV10": -3.18, "optB88-vdW": -3.08, "RPBE": -2.31, "range": "0.87 eV, 30% of their mean size (0.11 eV without RPBE)", "signs": "agree"}, "in_rev-vdW-DF2": {"bonded": "Si to 2 Ru and 2 Si", "bonds_to_the_slab_Å": {"Si2–Ru(s)": [2.42, 2.42], "Si2–Si(s)": [2.91, 2.91]}, "own_bonds_Å": {"F1–Si2": 1.62, "Si2–Cl3": 2.08}, "bader_charge_e": 0.15, "bader_charges_e": {"F1": -0.86, "Si2": 1.74, "Cl3": -0.73}, "work_function_eV": {"clean": 5.14, "with_it": 5.59}, "d_band_centre_of_the_bonded_atoms_when_clean_eV": -1.33, "largest_move_of_a_slab_atom_Å": 0.12, "wavenumbers_cm-1": "50 58 99 133 188 201 291 512 811", "poses_and_their_eV_above_it_on_the_structures_mesh": [["Si to 2 Ru and 2 Si", 0.0], ["Si to 1 Ru", 0.35]], "structure_Å": "F1 0.00 0.00 2.88; Si2 1.04 -0.74 1.88; Cl3 2.31 -1.65 3.25; Si(s) -0.72 0.50 -0.09; Si(s) 2.79 -1.98 -0.08; Ru(s) 0.20 -1.92 -0.06; Ru(s) 1.87 0.44 -0.06"}, "run_times": ["a search for a fragment's poses with the learned potential PET-MAD (67 atoms): 550 s on 16 vCPUs (Intel Xeon).", "relaxations with a learned potential, and not DFT (67 atoms): 24 s on one shared H100.", "rev-vdW-DF2 relaxation of a slab, 5 runs (64 to 67 atoms): 22 to 224 s each on 16 vCPUs (AMD EPYC).", "rev-vdW-DF2 single point on a slab, with a search for lower electronic states, 3 runs (64 to 67 atoms): 13 to 279 s each on 16 vCPUs (AMD EPYC, Intel Xeon).", "r²SCAN+rVV10 single point on a slab, with a search for lower electronic states, 2 runs (64 to 67 atoms): 57 to 100 s each on 16 vCPUs (AMD EPYC).", "optB88-vdW single point on a slab, with a search for lower electronic states, 2 runs (64 to 67 atoms): 25 to 41 s each on 16 vCPUs (AMD EPYC).", "RPBE single point on a slab, with a search for lower electronic states, 2 runs (64 to 67 atoms): 15 to 28 s each on 16 vCPUs (AMD EPYC, Intel Xeon).", "rev-vdW-DF2 force constants of an adsorbate by finite differences in the DFT code (67 atoms): 136 s on 16 vCPUs (AMD EPYC)."]}